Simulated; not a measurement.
{"formula": "Zr4Mn2Ge5", "space_group": "Ibam", "property": "relaxed structure and formation energy", "method": {"name": "r²SCAN", "program": "dft", "known_error": "On magnetic metals in our tests, it missed measured formation enthalpies by 0.08 eV per atom and volumes by 2% on average. Its competing phases and elements may have used any of our builds. Put on one zero, their energies agreed within 0.13 meV per atom in nine of ten, but about one magnetic run in fifty ended in another state."}, "notes": ["A learned potential took the relaxation's first steps, and DFT finished it. No distortion of lower symmetry was looked for, except any that an order of spins or orbitals brings, so the crystal may be unstable against one.", "The hull is built from a list of measured and predicted phases of these elements, in the same method. Most of those were relaxed by a learned potential and then loosely by DFT, which in a few left the potential's cell as it was.", "In our tests the cohesive energies of 22 transition metals missed by 0.4 eV per atom on average, and a compound carries its elements' errors in proportion.", "The states at the Fermi level are averaged over about 0.1 eV.", "A label such as Zr1 counts that element's sites, in the structure's order.", "The formation energy is relative to ω-Zr (lower in r²SCAN than its usual form), antiferromagnetic δ-Mn (lower in r²SCAN than its usual form) and diamond Ge.", "Our list of phases has no other structure of this formula, so none was compared.", "A non-collinear magnetic order, of which none was calculated, may be lower.", "r²SCAN can give a metal moments that are too large, or that the real one lacks, and can choose the wrong order."], "structure": {"cell": {"a": 8.275, "b": 17.324, "c": 5.407}, "sites": [["Zr", "8j", 0.105, 0.144, 0], ["Zr", "8j", 0.222, 0.442, 0], ["Mn", "8g", 0, 0.3006, 0.25], ["Ge", "4a", 0, 0, 0.25], ["Ge", "8j", 0.1001, 0.585, 0], ["Ge", "8j", 0.2016, 0.7879, 0]], "relaxed_in": "r²SCAN", "before_relaxation": {"source": "a calculated one from the Alexandria database", "space_group": "Ibam", "cell": {"a": 8.279, "b": 17.216, "c": 5.356}, "sites": [["Zr", "8j", 0.1041, 0.1447, 0], ["Zr", "8j", 0.2254, 0.4402, 0], ["Mn", "8g", 0, 0.3014, 0.25], ["Ge", "4a", 0, 0, 0.25], ["Ge", "8j", 0.0977, 0.5845, 0], ["Ge", "8j", 0.2048, 0.7845, 0]]}}, "values": {"formation_energy_eV_per_atom": -0.667, "energy_above_hull_meV_per_atom": 50, "cohesive_energy_eV_per_atom": 5.09, "band_gap_eV": 0.0, "states_at_fermi_level_per_eV_per_atom": 0.38, "unenhanced_sommerfeld_coefficient_mJ_per_K2_per_mol_of_atoms": 0.9, "density_g_per_cm3": 7.18, "volume_Å3_per_atom": 17.62, "magnetic_order": "antiferromagnetic", "kind_of_order_is_decided_in_this_method": true, "net_moment_μB_per_formula_unit": 0.0, "dimensions_of_bonding": 3, "is_polar": false, "nearest_neighbours_Å": {"Mn–Ge": 2.54, "Zr–Ge": 2.65, "Ge–Ge": 2.7}, "neighbours": {"Zr1": "7 Ge at 2.65 to 3.06 Å, 2 Mn at 3.15 Å and 5 Zr (2 at 3.21, 2 at 3.40 and 1 at 3.50 Å)", "Zr2": "7 Ge at 2.68 to 2.92 Å, 2 Mn at 3.35 Å and 5 Zr (2 at 3.37, 2 at 3.40 and 1 at 3.50 Å)", "Mn": "6 Ge (2 at 2.54, 2 at 2.64 and 2 at 2.82 Å), 2 Mn at 2.70 Å and 4 Zr (2 at 3.15 and 2 at 3.35 Å)", "Ge1": "2 Ge at 2.70 Å and 8 Zr (4 at 2.85 and 4 at 2.97 Å)", "Ge2": "2 Mn at 2.54 Å and 5 Zr at 2.65 to 2.92 Å", "Ge3": "4 Mn (2 at 2.64 and 2 at 2.82 Å), 5 Zr at 2.74 to 3.06 Å and 2 Ge at 3.11 Å"}, "lowest_mixture_of_other_formulas": [{"formula": "ZrMnGe", "space_group": "P-62m", "share_of_atoms": 0.545, "formation_energy_eV_per_atom": -0.711, "structure_is_by_analogy": true}, {"formula": "ZrGe2", "space_group": "Cmcm", "share_of_atoms": 0.273, "formation_energy_eV_per_atom": -0.625, "structure_is_from": "the Materials Project"}, {"formula": "ZrGe", "space_group": "Pnma", "share_of_atoms": 0.182, "formation_energy_eV_per_atom": -0.875, "structure_is_from": "the Materials Project"}], "energy_above_that_mixture_meV_per_atom": 50}, "run_times": {"relaxation_and_ground_state": ["The learned potential PET-OMat, first guess at the structure, which DFT may not use (22 atoms): 10 s on 4 vCPUs (AMD EPYC).", "r²SCAN single point (22 atoms, 24 k-points, spin-polarised): 27 s on 4 vCPUs (Intel Xeon).", "r²SCAN single point, 20 runs (spin-polarised): from 19 s (22 atoms, 128 k-points, light settings) to 2.7 min (44 atoms, 150 k-points) on 16 vCPUs (Intel Xeon), summing to 22 min.", "r²SCAN relaxation, 2 runs (spin-polarised): 53 s (22 atoms, 120 k-points, 6 steps) and 62 s (44 atoms, 60 k-points, 5 steps) on 16 vCPUs (Intel Xeon).", "r²SCAN single point with band energies (44 atoms, 150 k-points, bands at 84 k-points, spin-polarised): 5.1 min on 16 vCPUs (Intel Xeon).", "Together these used 7.8 vCPU-hours."]}}